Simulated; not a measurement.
{"series": "Core levels of the silanes, as free molecules", "what_changes": "the number of Si", "about": "These values are gathered from the members' own records, and the series may have further members that aren't given here. A pair of members is compared in the methods that have both. The methods disagree on it if two put it in opposite orders, each by more than any stated margin, and it's otherwise too close to tell if one is within that margin. Signs are counted likewise. A percentage is null where the mean size is within the margin. Agreement between methods doesn't show that they're right.", "quantities": [{"quantity": "Si 2p3/2 binding energy from the vacuum level, in eV", "methods_and_checks": ["Plane-wave PAW DFT in VASP 6.6.1, as the difference of total energies with and without a core hole, corrected on a surface for the hole's periodic images. Each functional takes the same structure, which r²SCAN+rVV10 in our DFT code relaxed, mostly from a learned potential's proposal. Each element's binding energies are tied to one measured line, so the functionals' agreement on their size shows little, and it's their changes between members that test them. The runs have a frozen core, and on our test molecules r²SCAN's 2p shifts of Al, Si, P and S were on average 6 to 7% larger than all-electron PySCF's, by up to 0.6 eV, and some metals' were off by as large a share or more. A small shift whose initial- and final-state parts nearly cancel can be off by a larger one. A member with unlike atoms of an element gives the sort that its note names. Unless the quantity names an element, that atom can be of another element from one member to the next, as the one that binds comes first. Outside metals each face has its own zero, its vacuum level, so a change of binding energy between faces includes that of their potentials, and spectra wouldn't show it as it stands. Members can differ in their site and coverage, and their own records have the known errors."], "members": [{"member": "SiH4", "note": "2p3/2 of Si bonded to 4 H", "r²SCAN": 107.1, "HSE06": 107.1, "RPBE": 107.1, "PBEsol": 107.1}, {"member": "Si2H6", "note": "2p3/2 of Si bonded to 3 H and Si", "r²SCAN": 106.58, "HSE06": 106.6, "RPBE": 106.57, "PBEsol": 106.62}, {"member": "Si3H8", "note": "2p3/2 of Si bonded to 2 H and 2 Si", "r²SCAN": 106.17, "HSE06": 106.2, "RPBE": 106.17, "PBEsol": 106.26}, {"member": "Si5H12", "note": "2p3/2 of Si bonded to 4 Si", "r²SCAN": 105.53, "HSE06": 105.59, "RPBE": 105.55, "PBEsol": 105.72}], "agreement": {"margin": 0.1, "all methods": {"on_each_member's_sign": {"agree": 4, "disagree": 0}, "on_each_pair's_order": {"agree": 6, "disagree": 0}}, "HSE06 against r²SCAN": {"on_each_member's_sign": {"agree": 4, "disagree": 0}, "on_each_pair's_order": {"agree": 6, "disagree": 0}, "mean_difference": 0.0275, "mean_absolute_difference_as_percent_of_the_mean_size": 0.0, "mean_absolute_difference_in_changes_between_members_as_percent_of_their_mean_size": 3.7}, "RPBE against r²SCAN": {"on_each_member's_sign": {"agree": 4, "disagree": 0}, "on_each_pair's_order": {"agree": 6, "disagree": 0}, "mean_difference": 0.0025, "mean_absolute_difference_as_percent_of_the_mean_size": 0.0, "mean_absolute_difference_in_changes_between_members_as_percent_of_their_mean_size": 1.8}, "PBEsol against r²SCAN": {"on_each_member's_sign": {"agree": 4, "disagree": 0}, "on_each_pair's_order": {"agree": 6, "disagree": 0}, "mean_difference": 0.08, "mean_absolute_difference_as_percent_of_the_mean_size": 0.1, "mean_absolute_difference_in_changes_between_members_as_percent_of_their_mean_size": 12.1}}}]}